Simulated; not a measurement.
{"formula": "Sc6SiTe3S2", "space_group": "C2/m", "property": "band gap", "method": {"name": "HSE06, without phonons or spin–orbit coupling, but for the values that name the coupling", "program": "dft", "known_error": "In our tests HSE06 closed several narrow gaps, of up to 0.3 eV, and an optical one of 0.75 eV. A zero can also be false where the real crystal has a lower symmetry."}, "notes": ["The calculation keeps the crystal's symmetry, so it could miss a gap that needs orbitals or charges to order, or atoms to pair."], "values": {"band_gap_eV": 0.0, "band_gap_with_spin_orbit_eV": 0.0}, "structure": {"cell": {"a": 6.769, "b": 11.721, "c": 7, "beta": 108.8}, "sites": [["Sc", "4i", 0.2613, 0, 0.7936], ["Sc", "8j", 0.2342, 0.1652, 0.2067], ["Si", "2a", 0, 0, 0], ["Te", "2d", 0, 0.5, 0.5], ["Te", "4h", 0, 0.1672, 0.5], ["S", "4g", 0, 0.3334, 0]], "relaxed_in": "r²SCAN", "starting_structure": "a calculated one from the Alexandria database"}, "ground_state": {"method": "r²SCAN", "program": "dft", "energy_above_hull_meV_per_atom": 22, "band_gap_eV": 0.0, "band_gap_with_spin_orbit_eV": 0.0, "magnetic_order": "none"}, "notes_on_the_results": {"notes": ["When HSE06 is made self-consistent with spin–orbit coupling, there is still no gap."]}, "run_times": {"this_property": ["HSE06 single point with band energies (12 atoms, 63 k-points, bands at 13 k-points): 30 s on 16 vCPUs (AMD EPYC).", "r²SCAN+SOC single point with band energies (12 atoms, 96 k-points, with a search for the band edges over many further k-points): 43 s on 16 vCPUs (AMD EPYC).", "HSE06+SOC single point with band energies (12 atoms, 63 k-points, bands at 4 k-points): 2.5 min on 32 vCPUs (AMD EPYC).", "Together these used 99 vCPU-minutes."]}}